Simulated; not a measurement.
{"formula": "PdVS2", "space_group": "R-3m", "property": "magnetic ordering temperature, exchange couplings and magnons", "method": {"name": "r²SCAN linear response, with a classical Monte Carlo", "program": "The DFT code and UppASD 6.0.2"}, "notes": ["The spins are turned slightly, with all the electrons free to relax, and the energy is mapped on E = −Σ J e·e over pairs of unit vectors, so a positive J favours parallel spins.", "The model leaves out anisotropy, which can hold a collinear order against a small gain.", "The Curie–Weiss temperature is much rougher than an ordering temperature, and can have the wrong sign where couplings compete.", "A coupling's neighbours are the number of such pairs that an atom of its first site has, on average.", "The remaining notes are on the crystal's structure and ground state.", "A non-collinear magnetic order, of which none was calculated, may be lower.", "Without a U, r²SCAN can turn an insulating sulfide or selenide with moments into a metal, as r²SCAN did GaV₄S₈ in our tests, though most such metals had no gap in HSE06 either.", "r²SCAN can give a metal moments that are too large, or that the real one lacks, and can choose the wrong order."], "caution": "Some of these results are doubtful; see the notes after them.", "structure": {"cell": {"a": 3.187, "c": 22.424}, "sites": [["Pd", "3a", 0, 0, 0], ["V", "3b", 0, 0, 0.5], ["S", "6c", 0, 0, 0.1019]], "relaxed_in": "r²SCAN", "starting_structure": "a calculated one from the Alexandria database"}, "values": {"neel_temperature_K": null, "mean_field_temperature_K": null, "curie_weiss_temperature_K": -433, "model_keeps_the_order": false, "magnon_bandwidth_meV": null, "mean_spins_with_what_they_induce_μB": {"V": 0.57}, "chief_couplings": [{"pair": "V–V", "distance_Å": 3.19, "neighbours": 4, "spins": "opposed", "J_meV": -21.7}, {"pair": "V–V", "distance_Å": 3.19, "neighbours": 2, "spins": "parallel", "J_meV": -15.2}, {"pair": "V–V", "distance_Å": 5.52, "neighbours": 2, "spins": "parallel", "J_meV": -1.2}, {"pair": "V–V", "distance_Å": 5.52, "neighbours": 4, "spins": "opposed", "J_meV": 0.2}, {"pair": "V–V", "distance_Å": 6.37, "neighbours": 2, "spins": "parallel", "J_meV": -2.6}, {"pair": "V–V", "distance_Å": 6.37, "neighbours": 4, "spins": "parallel", "J_meV": 0.5}, {"pair": "V–V", "distance_Å": 7.7, "neighbours": 6, "spins": "67% opposed", "J_meV": -2.3}, {"pair": "V–V", "distance_Å": 8.43, "neighbours": 8, "spins": "opposed", "J_meV": 0.7}, {"pair": "V–V", "distance_Å": 8.43, "neighbours": 4, "spins": "parallel", "J_meV": -0.2}]}, "ground_state": {"method": "r²SCAN", "program": "dft", "energy_above_hull_meV_per_atom": 137, "magnetic_order": "antiferromagnetic"}, "notes_on_the_results": {"notes": ["The state that began with all its spins parallel has lost its moments, and lies 14 meV per spin above this order in r²SCAN, which is far less than parallel spins do in the model. So its spins don't follow the model, and none of these values can be relied on.", "In this calculation it is a metal.", "All of one atom's couplings add up to: V +55.4 meV. In such a sum each counts as positive where it favours this order. The model fades them out between 12 and 24 Å, and each sum is of the faded ones, though the chief couplings are given whole. Pairs that the crystal's symmetry relates have different couplings in this order, which no Heisenberg model on a rigid lattice would give. The couplings are therefore averaged, and then add up to: V +45.8 meV. In the model, parallel spins lie 79 meV per spin above this order, with the structure held.", "Cooled in UppASD, the model ends in a spiral or canted state, 6.5 meV per spin below this order. That gain is 22.2% of the cooled state's energy. In that state the V–V pairs at 3.19 Å that are parallel in this order have a mean cosine of 0.00, and the V–V pairs at 3.19 Å that are opposed in this order have a mean cosine of −0.71. That is for the averaged couplings. With those that were calculated, a small turn lowers this order's energy markedly, so a canted state or another order may lie lower.", "In a classical Monte Carlo (UppASD) the cooled state orders at 81 K, against 226 K in mean field. Since that state isn't the collinear order that was calculated, neither of its temperatures is given as a value. Couplings from small turns may not hold so far from the calculated order, so they suggest only that turning some spins would lower it. Moments this small change their size as they turn, which the model leaves out, so the temperatures may be wrong by a factor of two or more.", "The response is on a k-mesh of 704 points, with a smearing of 0.1 eV.", "A metal's distant couplings converge slowly. In our test on 142 metals of up to 16 atoms, by the force theorem, a k-mesh 1.5 times as fine, with the couplings faded out by 36 Å, changed the mean-field temperature by a median 1%. It changed those stiffnesses and magnon speeds that we would give as values by a median 3%, and one in ten by over 14%, and it reversed the order's stability against small turns in 9 of the metals.", "The remaining notes are on the crystal's structure and ground state.", "Another structure of this formula, one from OQMD in space group P6_3/mmc, lies 45 meV per atom below the crystal.", "In its magnetic order, a distortion strains the crystal by up to 0.4%, which is averaged out in the structure that is given."]}, "run_times": {"this_property": ["r²SCAN single point (8 atoms, 120 k-points, spin-polarised, light settings): 16 s on 4 vCPUs (Intel Xeon).", "r²SCAN single point with exchange couplings (8 atoms, 704 k-points, spin-polarised): 5.4 min on 8 vCPUs (Intel Xeon).", "UppASD, classical Heisenberg Monte Carlo temperature scan with the model's ground state (2 spins and 882 couplings per cell, supercells of some thousands of spins): 16 min on 2 vCPUs (Intel Xeon).", "Together these used 76 vCPU-minutes."]}}